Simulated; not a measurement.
{"material": "amorphous Hf₇₂La₂₀Al₈ oxide", "family": "amorphous high-κ oxides", "design": {"base": "Hf", "second": "La", "second_percent": 20, "third": "Al", "third_percent": 8, "fourth": null, "fourth_percent": 0, "nitrogen": 0}, "nominal_atomic_percent": {"Al": 2.8, "Hf": 25.17, "La": 6.99, "O": 65.03}, "method": "One cell of this glass, which learned potentials quenched from the melt and DFT then relaxed. One cell's values scatter about the glass's. Springs kept the hot anions from pairing. So fast a quench leaves more disorder than a real glass has, and the composition may really crystallise or unmix. VASP then calculated the cells in r²SCAN+rVV10 at one k-point, without spin. A cell counts as relaxed if no force is over 0.15 eV/Å. A learned potential proposes how the ions follow a strain or a field, and directions in which it slides are pinned. That can leave one cell's modulus a fifth too high. The moduli are Voigt's averages, an upper bound. Neighbours are counted within 1.32 times the cation's usual distance to its three nearest anions, and their means are over the cations. The mean bond length averages each kind of bond's median. The formation energy is from the elements' crystals and molecules, whose runs had their own cutoff and k-meshes, with no correction. The electrons' responses are plain r²SCAN's. The spectrum is of independent electrons on a finer mesh, with the empty bands raised by HSE06's shift. Tauc's line is fitted where α is 30,000 to 200,000 per cm, and no gap is given where it ends well below the cells' lowest transitions. The index is at 633 nm, from ε∞ in a finite field, with that spectrum's dispersion.", "check_against_measurements": {"summary": "Against measurements on dense films and bulk glasses of oxides and oxynitrides, this method's mean error, and its root-mean-square error in a change, were: density 1% low and 5% (45 cases); Young's modulus 18% low and 21% (29 cases); index 1% high and 3% (34 cases); dielectric constant κ 3% low and 37% (76 cases); Tauc gap 13% low and 23% (31 cases, and 1 with no value). Over amorphous materials of all sorts, they were 1% high and 2% for 50 bond lengths, and 1% high and 13% for 53 coordination numbers. No formation energy or thermal conductivity was compared.", "properties": {"density": {"bar": "met", "least_change_taken_as_resolved": "12%"}, "Young's modulus": {"bar": "missed, with an error in a change of 21% (23% among films), against a bar of 11% and 64% for predicting no change", "least_change_taken_as_resolved": "26%"}, "refractive index": {"bar": "missed, with an error in a change of 4.1% among films, against a bar of 3.5% and 19% for predicting no change", "least_change_taken_as_resolved": "7%"}, "dielectric constant κ": {"bar": "missed, with an error in a change of 37% (45% among films), against a bar of 15% and 90% for predicting no change", "least_change_taken_as_resolved": "57%"}, "Tauc gap": {"bar": "missed, with an error in a change of 23%, against a bar of 9% and 39% for predicting no change", "least_change_taken_as_resolved": "26%"}, "mean bond length": {"bar": "missed, with an error in a change of 2.7% among films, against a bar of 2% and 22% for predicting no change", "least_change_taken_as_resolved": "4%"}, "mean coordination number": {"bar": "missed, with an error in a change of 13% (15% among films), against a bar of 10% and 69% for predicting no change", "least_change_taken_as_resolved": "17%"}}}, "atoms_in_the_cell": {"Al": 3, "Hf": 25, "La": 7, "O": 65}, "density_g_per_cm3": 8.178, "youngs_modulus_gpa": 139.27, "mean_coordination": 6.343, "mean_bond_length_angstrom": 2.173, "formation_energy_ev_per_atom": -3.72, "static_dielectric_constant": 18.168, "refractive_index": 2.037, "tauc_gap_ev": 5.591, "bulk_modulus_gpa": 119.753, "shear_modulus_gpa": 53.313, "electronic_dielectric_constant": 4.034, "hse06_gap_between_levels_at_gamma_ev": 5.427, "failures": [], "structure_from_the_learned_potential": {"cubic_cell_side_angstrom": 11.017, "positions_angstrom": {"Al": [[0.409, 4.161, 10.467], [3.705, 5.716, 3.289], [7.094, 1.344, 10.266]], "Hf": [[1.071, 3.323, 7.248], [10.38, 6.952, 9.446], [9.971, 1.132, 1.058], [3.672, 2.69, 4.678], [6.991, 9.933, 1.921], [7.91, 7.961, 7.446], [2.866, 0.166, 6.68], [8.095, 10.128, 5.056], [6.421, 6.912, 10.336], [8.676, 9.543, 10.384], [3.523, 8.363, 1.685], [1.082, 3.347, 2.477], [4.951, 9.686, 9.856], [1.686, 6.44, 7.433], [0.511, 0.046, 3.512], [6.741, 7.06, 2.824], [4.944, 8.426, 6.833], [4.458, 3.001, 10.461], [3.34, 0.64, 1.837], [6.54, 1.923, 2.367], [6.717, 4.832, 5.102], [2.16, 8.71, 4.648], [10.543, 8.468, 1.774], [2.685, 6.118, 10.966], [6.231, 1.58, 7.376]], "La": [[9.144, 2.451, 4.62], [9.977, 0.516, 7.722], [4.854, 4.938, 7.741], [8.72, 4.176, 8.075], [1.376, 10.042, 10.074], [10.114, 6.339, 4.93], [9.028, 4.799, 1.593]], "O": [[10.494, 8.58, 10.708], [0.359, 3.105, 9.069], [8.5, 8.602, 1.298], [4.042, 4.883, 10.136], [9.433, 6.573, 7.715], [3.814, 6.146, 1.592], [3.751, 9.489, 5.643], [4.577, 2.11, 2.963], [1.539, 10.619, 5.282], [9.873, 5.149, 10.366], [1.148, 5.752, 9.555], [1.576, 4.657, 0.828], [9.882, 10.47, 2.224], [7.974, 1.984, 8.897], [10.707, 1.799, 2.963], [2.716, 4.269, 3.556], [7.424, 8.816, 3.631], [6.728, 5.359, 9.221], [10.247, 2.517, 6.692], [4.697, 4.17, 5.434], [6.65, 9.379, 6.349], [6.992, 6.117, 1.076], [4.309, 7.664, 10.587], [5.953, 8.179, 8.61], [9.024, 8.472, 5.836], [6.228, 2.542, 0.277], [8.643, 9.675, 8.379], [9.919, 0.096, 4.925], [3.517, 10.081, 0.25], [6.636, 9.198, 10.854], [6.444, 6.635, 6.437], [1.734, 7.851, 0.779], [3.091, 1.974, 0.346], [5.453, 0.244, 1.568], [3.606, 6.966, 7.151], [8.305, 7.537, 9.729], [4.638, 1.229, 6.104], [7.974, 0.3, 0.412], [0.316, 5.063, 6.662], [5.959, 0.375, 9.292], [1.19, 7.374, 5.722], [8.647, 4.617, 5.777], [0.498, 8.944, 3.484], [2.146, 1.642, 3.309], [3.893, 9.864, 8.129], [10.705, 4.277, 3.472], [8.008, 5.834, 3.7], [10.189, 0.123, 10.219], [10.874, 2.979, 0.738], [1.135, 0.164, 1.332], [4.763, 2.604, 8.61], [5.406, 5.948, 3.771], [2.241, 2.135, 6.062], [7.763, 0.811, 6.287], [10.201, 6.698, 2.388], [3.101, 7.354, 3.562], [6.934, 3.238, 3.868], [2.59, 4.57, 7.656], [1.423, 0.312, 8.076], [2.966, 9.905, 2.904], [5.491, 8.513, 2.048], [8.465, 2.465, 1.767], [0.872, 8.002, 8.512], [7.379, 0.388, 3.397], [6.699, 3.454, 6.878]]}}, "structure_relaxed_by_dft": {"cubic_cell_side_angstrom": 11.0, "positions_angstrom": {"Al": [[0.409, 4.16, 10.454], [3.699, 5.704, 3.298], [7.07, 1.347, 10.247]], "Hf": [[1.076, 3.296, 7.24], [10.356, 6.949, 9.441], [9.949, 1.128, 1.057], [3.672, 2.683, 4.669], [6.983, 9.911, 1.916], [7.895, 7.942, 7.434], [2.879, 0.167, 6.672], [8.07, 10.108, 5.042], [6.417, 6.905, 10.319], [8.659, 9.544, 10.359], [3.519, 8.344, 1.698], [1.09, 3.337, 2.468], [4.943, 9.663, 9.84], [1.677, 6.413, 7.433], [0.515, 0.045, 3.515], [6.745, 7.041, 2.801], [4.939, 8.398, 6.825], [4.426, 2.996, 10.453], [3.339, 0.63, 1.842], [6.521, 1.912, 2.353], [6.699, 4.824, 5.082], [2.153, 8.703, 4.65], [10.537, 8.463, 1.765], [2.683, 6.123, 10.941], [6.233, 1.573, 7.37]], "La": [[9.112, 2.43, 4.597], [9.982, 0.501, 7.683], [4.846, 4.92, 7.728], [8.727, 4.161, 8.05], [1.383, 10.029, 10.066], [10.116, 6.32, 4.927], [9.022, 4.777, 1.615]], "O": [[10.476, 8.578, 10.687], [0.314, 3.116, 9.052], [8.48, 8.58, 1.286], [4.071, 4.89, 10.132], [9.435, 6.564, 7.696], [3.781, 6.142, 1.601], [3.743, 9.468, 5.649], [4.568, 2.098, 2.956], [1.539, 10.61, 5.282], [9.864, 5.163, 10.372], [1.144, 5.743, 9.539], [1.596, 4.632, 0.812], [9.847, 10.451, 2.212], [7.944, 1.982, 8.871], [10.698, 1.795, 2.946], [2.709, 4.255, 3.549], [7.411, 8.799, 3.622], [6.75, 5.381, 9.165], [10.231, 2.508, 6.666], [4.672, 4.189, 5.415], [6.634, 9.375, 6.342], [6.995, 6.088, 1.061], [4.308, 7.65, 10.578], [5.944, 8.177, 8.605], [9.001, 8.448, 5.819], [6.197, 2.534, 0.275], [8.605, 9.673, 8.355], [9.903, 0.084, 4.921], [3.513, 10.06, 0.263], [6.627, 9.191, 10.837], [6.405, 6.643, 6.418], [1.726, 7.852, 0.773], [3.058, 1.97, 0.362], [5.443, 0.238, 1.56], [3.596, 6.953, 7.205], [8.293, 7.545, 9.698], [4.646, 1.231, 6.084], [7.951, 0.311, 0.411], [0.333, 5.031, 6.628], [5.954, 0.365, 9.274], [1.19, 7.369, 5.731], [8.627, 4.601, 5.764], [0.504, 8.937, 3.474], [2.146, 1.633, 3.307], [3.88, 9.87, 8.126], [10.696, 4.274, 3.466], [8.008, 5.83, 3.699], [10.162, 0.127, 10.192], [10.849, 2.981, 0.738], [1.124, 0.135, 1.337], [4.752, 2.583, 8.608], [5.406, 5.93, 3.743], [2.252, 2.131, 6.047], [7.755, 0.819, 6.262], [10.189, 6.693, 2.378], [3.114, 7.342, 3.587], [6.914, 3.244, 3.841], [2.578, 4.545, 7.677], [1.428, 0.341, 8.063], [2.967, 9.893, 2.919], [5.488, 8.488, 2.036], [8.453, 2.453, 1.773], [0.876, 7.991, 8.518], [7.368, 0.392, 3.393], [6.669, 3.447, 6.85]]}}, "run_times": ["melt and quench on the learned potential PET-MAD-S 1.6 (with VASP's single points, to correct its pressure), 6 runs (100 to 103 atoms): 3,678 to 6,504 s each on 4 vCPUs (AMD EPYC, Intel Xeon).", "r²SCAN+rVV10 relaxation in VASP, 6 runs (100 to 103 atoms): 396 to 1,614 s each on 16 vCPUs (AMD EPYC, Intel Xeon).", "r²SCAN response to a field in VASP, 4 runs (100 to 103 atoms): 1,484 to 3,148 s each on 16 vCPUs (AMD EPYC, Intel Xeon).", "r²SCAN+rVV10 force constants in VASP, 4 runs (100 to 103 atoms): 1,152 to 2,073 s each on 16 vCPUs (AMD EPYC).", "r²SCAN+rVV10 elastic constants in VASP, 6 runs (100 to 103 atoms): 1,629 to 3,327 s each on 16 vCPUs (AMD EPYC, Intel Xeon).", "HSE06 levels in VASP, 4 runs (100 to 103 atoms): 269 to 629 s each on 16 vCPUs (AMD EPYC, Intel Xeon).", "r²SCAN optical spectrum in VASP, 4 runs (100 to 103 atoms): 778 to 1,107 s each on 16 vCPUs (AMD EPYC, Intel Xeon)."]}